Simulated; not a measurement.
{"formula": "BaSr3O4", "space_group": "Cmmm", "property": "point defect", "of": {"defect": "Tb on Sr's site", "site": ["Sr", "2b", 0.5, 0, 0]}, "method": {"name": "HSE06 supercell at one k-point, with the atoms held where r²SCAN left them after a search in PBEsol, and corrected for its size, with the 4f electrons of Tb held in the core, as many as Tb³⁺ has", "program": "VASP 6.6.1, with our DFT code for the band gap and the permittivities, and pydefect 0.10.1 for the correction", "known_error": "This sort of defect wasn't checked systematically, but donors' levels deeper than 0.1 eV were 0.3 eV from measured ones on average, and anion vacancies' 0.5 eV; any level at which the 4f shell of Tb gains or loses an electron is missing, and so is any charge that needs one."}, "notes": ["Only the nearest neighbours are listed, so longer bonds may be left out.", "The remaining notes are on the crystal's structure and ground state.", "The gap in r²SCAN is typically 20 to 30% too narrow, by our tests."], "caution": "Some of these results are doubtful; see the notes after them.", "structure": {"cell": {"a": 7.45, "b": 10.521, "c": 3.715}, "sites": [["Ba", "2a", 0, 0, 0], ["Sr", "2b", 0.5, 0, 0], ["Sr", "4f", 0.25, 0.25, 0.5], ["O", "4h", 0.261, 0, 0.5], ["O", "4i", 0, 0.255, 0]], "relaxed_in": "r²SCAN", "starting_structure": "a calculated one from the Alexandria database"}, "values": {"host_band_gap_eV": 4.17, "stable_charges": [1, 0], "transition_levels": [{"charges": "+1/0", "above_valence_band_eV": 4.16, "below_conduction_band_eV": 0.01, "kind": "shallow donor"}]}, "ground_state": {"method": "r²SCAN", "program": "our DFT code", "energy_above_hull_meV_per_atom": 26, "magnetic_order": "none"}, "notes_on_the_results": {"notes": ["Charges from +1 to −1 were calculated, in a supercell of 48 atoms whose images lie 9.8 Å apart. There, at one mean-value k-point, away from Γ, VASP relaxed ten defect structures with PBEsol, and then, with r²SCAN, the best at each charge that the defect held. A relaxation stops, often at its first step in the second functional, once it is predicted to gain under 4 meV more in the first or 8 meV in the second, and that gain is counted. One that runs out of steps may have up to 50 meV left. The size correction (after Kumagai and Oba) uses a static permittivity of 23 to 25 by axis. Of two sites it is on the one that is lowest at a charge of +1, by 0.43 eV in PBEsol. Its other charges were started only there, and on another site its levels may differ.", "VASP then ran HSE06 on two of the defect's structures and on the perfect cell, with the atoms held. Those are the states that were stable in r²SCAN or might become so, and the hybrid hasn't tested any other charge. The valence-band top is the perfect cell's highest level, moved by r²SCAN's step from its k-point to the true top, and the gap of 4.2 eV is HSE06's by our DFT code.", "As the Fermi level rises through the gap, the defect's charge goes from +1 to 0. (+1/0) is shallow: no deeper state of its electron was found, and a hydrogen-like model with a calculated band mass of 0.52 free-electron masses binds it by roughly 0.012 eV. No negative state was found to be stable in the gap.", "Counting from the valence-band top, the study from r²SCAN's energies, in the same gap, has (+1/0) shallow, about 0.012 eV from the conduction-band bottom by a hydrogen-like model.", "At a charge of +1, it has 6 O at 2.35 to 2.41 Å, where Sr had 6 O at 2.57 Å.", "In HSE06 some of the charge is in a band at a charge of 0, so that state is left out.", "The 4f electrons of Tb are held in the core, so any band edge, level or trapping that they would bring is left out. At a charge of −1 the extra electrons spread widely from each of the search's usual starting structures that settled in PBEsol, whose conduction band lies too low. So three distorted starting structures were relaxed again at a k-point where that band lies 0.64 eV higher. None gave a settled structure with those electrons localised in the gap. A DX centre isn't ruled out.", "These further numbers aren't settled. A state at a charge of 0 isn't counted, since some of the charge is in a band. If it is counted, then by HSE06's own states, at +1 and 0, (+1/0) lies 0.08 eV inside the conduction band. The energy of so spread an electron depends on the cell. At its one k-point, the perfect crystal's lowest empty level lies 0.37 eV above the conduction-band bottom, and the electron gains up to 0.15 eV by exchange with itself.", "A shallow level's depth isn't the hybrid's own, since the model takes its mass and permittivity from the study in r²SCAN. HSE06 often makes so wide a gap too narrow, by a few tenths of an eV or, in the widest, by over 2 eV, so levels may lie further from one edge or both than is given, and one just inside the true gap may be missed.", "The remaining notes are on the crystal's structure and ground state.", "Learned potentials relaxed some other structures of this formula and put them higher, and DFT didn't calculate them, so one may still be lower."]}, "run_times": {"this_property": ["Our DFT code, r²SCAN single point (8 atoms, 54 k-points): 6 s on 4 vCPUs (AMD EPYC).", "Our DFT code, HSE06 single point with band energies (8 atoms, 45 k-points, bands at 3 k-points): 23 s on 16 vCPUs (AMD EPYC).", "Our DFT code, r²SCAN single point with band energies (8 atoms, 128 k-points, bands at 4 k-points): 5 s on 4 vCPUs (AMD EPYC).", "Our DFT code, r²SCAN DFPT Γ-point phonons, permittivity and Born charges with their ground state (8 atoms, 54 k-points, further k-points of its own for the field's response): 15 s on 16 vCPUs (AMD EPYC).", "pydefect, finite-size charge corrections, 10 runs: 2 to 4 s each on 4 vCPUs, summing to 23 s.", "Its runs, timed or not, include those on the perfect crystal, and the semilocal search for the defect's structures."]}}